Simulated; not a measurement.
{"formula": "Th(HPO3)2", "space_group": "P-3m1", "property": "relaxed structure and formation energy", "method": {"name": "r²SCAN+rVV10", "program": "our DFT code", "known_error": "On layered crystals in our tests, it missed measured formation enthalpies by 0.08 eV per atom and volumes by 1.9% on average. Its competing phases and elements may have used any of our builds. Put on one zero, their energies agreed within 0.13 meV per atom in nine of ten, but about one magnetic run in fifty ended in another state."}, "notes": ["The values with spin–orbit coupling rest on a further run, with no atom moved. All the others leave it out. In our tests on ThN and ThTe, the coupling raised the formation energy by 0.01 eV per atom in our DFT code, but by 0.06 and 0.03 in VASP.", "The hull is built from a list of measured and predicted phases of these elements, in the same method. Most of those were relaxed by a learned potential and then loosely by DFT, which in a few left the potential's cell as it was.", "In our tests the cohesive energies of Th to Cm missed by up to 1 eV per atom.", "The formation energy is relative to fcc Th, H₂ molecules, black P (measured enthalpies usually start from red P or else from white P, which lies higher) and O₂ molecules.", "Our list of phases has no other structure of this formula, so none was compared.", "Thorium has no stable isotope, so this crystal is radioactive.", "The gap in r²SCAN+rVV10 is typically 20 to 30% too narrow, by our tests."], "structure": {"cell": {"a": 5.841, "c": 5.215}, "sites": [["Th", "1a", 0, 0, 0], ["H", "2d", "1/3", "2/3", 0.4023], ["P", "2d", "1/3", "2/3", 0.6706], ["O", "6i", 0.1893, 0.8107, 0.7572]], "relaxed_in": "r²SCAN+rVV10", "before_relaxation": {"source": "a calculated one, made by putting other elements into a structure from the Materials Project or the Crystallography Open Database and relaxing it with the learned potential PET-OMat", "space_group": "P-3m1", "cell": {"a": 5.845, "c": 6.206}, "sites": [["Th", "1a", 0, 0, 0], ["H", "2d", "1/3", "2/3", 0.4913], ["P", "2d", "1/3", "2/3", 0.7179], ["O", "6i", 0.188, 0.812, 0.7905]]}}, "values": {"formation_energy_eV_per_atom": -2.434, "energy_above_hull_meV_per_atom": 14, "cohesive_energy_eV_per_atom": 5.64, "band_gap_eV": 5.72, "gap_is_direct": false, "least_direct_gap_eV": 5.77, "density_g_per_cm3": 4.22, "volume_Å3_per_atom": 14.01, "magnetic_order": "none", "formation_energy_with_spin_orbit_eV_per_atom": -2.436, "band_gap_with_spin_orbit_eV": 5.75, "least_direct_gap_with_spin_orbit_eV": 5.79, "dimensions_of_bonding": 2, "is_polar": false, "nearest_neighbours_Å": {"H–P": 1.4, "P–O": 1.53, "Th–O": 2.3}, "neighbours": {"Th": "6 O at 2.30 Å [ThO₆ octahedron]", "H": "1 P at 1.40 Å", "P": "1 H at 1.40 Å and 3 O at 1.53 Å", "O": "1 P at 1.53 Å and 1 Th at 2.30 Å"}, "lowest_mixture_of_other_formulas": [{"formula": "Th4(PO4)4(P2O7)", "space_group": "P2_1/m", "share_of_atoms": 0.75, "formation_energy_eV_per_atom": -3.159, "structure_is_from": "the Materials Project"}, {"formula": "PH3", "space_group": "Pnma", "share_of_atoms": 0.162, "formation_energy_eV_per_atom": -0.027, "structure_is_from": "our own calculations"}, {"formula": "(H3PO4)2·H2O", "space_group": "P2_1/c", "share_of_atoms": 0.048, "formation_energy_eV_per_atom": -1.559, "structure_is_from": "the Materials Project"}, {"formula": "H2", "space_group": "I4/mmm", "share_of_atoms": 0.04, "formation_energy_eV_per_atom": -0.004, "structure_is_from": "the Materials Project"}], "energy_above_that_mixture_meV_per_atom": 14}, "notes_on_the_results": {"notes": ["DFT reaches this structure both by itself and after a learned potential has taken the relaxation's first steps. No distortion of lower symmetry was looked for, except any that an order of spins or orbitals brings, so the crystal may be unstable against one.", "Through its 6 O, Th shares corners with 6 P. Through its 1 H and 3 O, P shares corners with 3 Th.", "The strongest bonds, judged by their lengths, form layers, and the shortest contact between those is H–O at 3.05 Å. Between atoms other than H it is O–O at 3.30 Å.", "No moments survive from a start with parallel spins.", "The band gap is indirect, from Γ to a point near k = (0, 0, 0.25). The least direct gap lies at a point near k = (0, 0, 0.16). Here k is in the reciprocal axes of the conventional cell."]}, "run_times": {"relaxation_and_ground_state": ["Our DFT code, r²SCAN+rVV10 single point, 3 runs (11 atoms): from 5 s (48 k-points) to 11 s (4×4×4 k-mesh, spin-polarised) on 4 vCPUs (AMD EPYC), summing to 27 s.", "Our DFT code, r²SCAN+rVV10 relaxation, 4 runs (11 atoms): from 5 s (80 k-points, 2 steps) to 10 s (4×4×4 k-mesh, 9 steps) on 4 vCPUs (AMD EPYC), summing to 29 s.", "Our DFT code, r²SCAN+rVV10 relaxation (11 atoms, 336 k-points, 2 steps): 6 s on 16 vCPUs (AMD EPYC).", "Our DFT code, r²SCAN+rVV10 single point with band energies, 2 runs (11 atoms, 80 k-points): 6 s (bands at 15 k-points) and 8 s (bands at 52 k-points) on 4 vCPUs (AMD EPYC).", "Our DFT code, r²SCAN+rVV10+SOC single point with band energies (11 atoms, 48 k-points, bands at 10 k-points): 6 s on 16 vCPUs (AMD EPYC).", "Together these used 7.9 vCPU-minutes."]}}